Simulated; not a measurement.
{"formula": "Cu2HfSe3", "space_group": "C2/m", "property": "point defect", "of": {"defect": "interstitial Se"}, "method": {"name": "r²SCAN supercell at one k-point, searched from several starting structures in PBEsol, corrected for its size, and set against HSE06's band edges", "program": "VASP 6.6.1, with our DFT code for the band edges and the permittivity, and pydefect 0.10.1 for the correction"}, "notes": ["Charges from 0 to −2 were calculated, in a supercell of 48 atoms whose images lie 10.3 Å apart. There, at one mean-value k-point, away from Γ, VASP relaxed ten defect structures with PBEsol, and then, with r²SCAN, the best at each charge that the defect held. A relaxation stops, often at its first step in the second functional, once it is predicted to gain under 4 meV more in the first or 8 meV in the second, and that gain is counted. One that runs out of steps may have up to 50 meV left. The size correction (after Kumagai and Oba) uses a static permittivity of 10 to 22 by axis.", "Only its likeliest places were calculated, so a lower one may have been missed. Only the nearest neighbours are listed, so longer bonds may be left out.", "The remaining notes are on the crystal's structure and ground state.", "r²SCAN puts Cu's and Ag's filled d levels too high, so such a compound's gap is typically 0.6 to 1.1 eV too narrow, and can close."], "caution": "Some of these results are doubtful; see the notes after them.", "values": {"host_band_gap_eV": 1.27, "stable_charges": [0], "further_charges_may_be_stable": true, "transition_levels": [], "formation_energy_with_fermi_level_at_valence_band_top_eV": {"0": 2.14, "-1": 3.72}, "formation_energy_with_fermi_level_in_mid_gap_eV": 2.14, "growth_for_these_energies": {"favours_the_defect": "most", "chemical_potentials_from_elements_at_0_K_eV": {"Se": -0.47}, "in_equilibrium_with": ["solid Cu₃Se₂ from the Materials Project", "solid HfSe₂ from the Materials Project"]}, "opposite_growth": {"chemical_potentials_from_elements_at_0_K_eV": {"Se": -0.48}, "in_equilibrium_with": ["elemental Cu", "solid HfSe₂ from the Materials Project"], "adds_to_formation_energy_eV": 0.01}}, "structure": {"cell": {"a": 19.151, "b": 3.855, "c": 6.842, "beta": 96.83}, "sites": [["Cu", "4i", 0.045, 0, 0.1596], ["Cu", "4i", 0.2906, 0, 0.5587], ["Hf", "4i", 0.3524, 0, 0.9525], ["Se", "4i", 0.0848, 0, 0.8328], ["Se", "4i", 0.2459, 0, 0.2153], ["Se", "4i", 0.4161, 0, 0.6451]], "relaxed_in": "r²SCAN", "starting_structure": "a calculated one, made by putting other elements into a structure from the Materials Project or the Crystallography Open Database and relaxing it with the learned potential PET-OMat"}, "ground_state": {"method": "r²SCAN", "program": "our DFT code", "energy_above_hull_meV_per_atom": 0, "magnetic_order": "none"}, "notes_on_the_results": {"notes": ["Aligned by the mean electrostatic potential, HSE06's valence-band top lies 0.42 eV below r²SCAN's, and its conduction-band bottom 0.10 eV above r²SCAN's, whose gap is 0.75 eV with the supercell's settings. These values leave out spin–orbit coupling, which narrows the ground state's gap by 0.04 eV. Unless it is said below, a deep level stays put while those edges move, so its depth changes by that edge's shift.", "The defect is neutral at every Fermi level, with no level in the gap. No negative state was found to be stable in the gap (though the crossing (0/−1) lies only 0.31 eV inside the conduction band).", "At a charge of 0, it has 2 Cu at 2.35 to 2.54 Å, 1 Se at 2.41 Å and 2 Hf at 2.57 to 2.60 Å, and one Cu atom has moved 1.5 Å away from it.", "From its element at 0 K, whatever else that would form, it costs 0.47 eV less.", "No run was made at a positive charge, since the search stops where PBEsol shows no level of the defect's own for more holes, so such a state isn't ruled out.", "With the Fermi level at the valence-band top, the formation energy is 6.07 eV at a charge of −2. By these runs that charge is never stable, and in a larger cell the defect may not keep it."], "on_the_method": {"known_error": "This sort of defect wasn't checked systematically, but donors' levels deeper than 0.1 eV were 0.4 eV from measured ones on average, and anion vacancies' 0.6 eV; formation energies were 0.5 eV off for Schottky and Frenkel pairs, nearly all in halides, and a like calculation of neutral oxygen vacancies was 0.8 eV off."}}, "run_times": {"this_property": ["Our DFT code, r²SCAN single point (12 atoms, 36 k-points): 31 s on 4 vCPUs (Intel Xeon).", "Our DFT code, HSE06 single point with band energies (12 atoms, 64 k-points, bands at 3 k-points): 5.1 min on 16 vCPUs (Intel Xeon).", "Our DFT code, r²SCAN single point with band energies (12 atoms, 100 k-points, bands at 4 k-points): 23 s on 4 vCPUs (Intel Xeon).", "Our DFT code, r²SCAN DFPT Γ-point phonons, permittivity and Born charges with their ground state (12 atoms, 135 k-points, 600-point k-mesh for the density and further k-points of its own for the field's response): 11 min on 16 vCPUs (Intel Xeon).", "pydefect, finite-size charge corrections, 6 runs: 1 to 3 s each on 4 vCPUs (AMD EPYC), summing to 13 s.", "Its runs, timed or not, include those on the perfect crystal, and any on an element, but not those behind its hull of competing phases."]}}